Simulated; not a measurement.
{"formula": "La2Pd2Zn15", "space_group": "R-3m", "property": "optical response and colour of a metal", "method": {"name": "r²SCAN", "program": "dft", "known_error": "In our tests on 21 metals, its reflectance near 633 nm missed the measured one by 4 percentage points in the median, but by 19 to 28 in copper, TiN and AuAl₂, and in an earlier test by 38 in VN."}, "notes": ["The spectrum is that of independent particles, without local fields or spin–orbit coupling. The free electrons' damping isn't calculated, but taken as 0.1 eV. The transitions between bands are smeared by 0.1 eV, and their lifetimes, which would smooth peaks and dips, are left out.", "A reflectance is a flat surface's at normal incidence, and the colour is that of its mirror reflection in daylight. They and ε are means over polarisations. The film is free-standing and has that mean ε, and the sunlight is AM1.5G. The sphere is far smaller than the wavelength, and a value for a range is a mean over photon energy.", "r²SCAN misplaces the f levels of La, so the transitions from or to them are unreliable.", "The lowest plasmon is taken as the first energy at which ε₁ rises through zero with an ε₂ under 2, or under 5 if that zero is sharp. The strongest peak of energy loss can lie far higher. Over 8 eV ε₁ often grazes zero, so the plasmon can be many eV wide, and another zero could have counted. Its energy hasn't been tested against measurement."], "values": {"unscreened_plasma_energy_of_free_electrons_eV": 3.76, "least_unscreened_plasma_energy_over_polarisations_eV": 3.37, "polarisation_of_plasmon_and_onset": "along c", "lowest_plasmon_eV": 12.53, "interband_onset_eV": null, "reflectance_percent": {"450 nm": 60, "550 nm": 65, "633 nm": 64, "650 nm": 64}, "permittivity_at_633_nm": {"ε1": -8.7, "ε2": 21}, "interband_ε2": {"0.5 eV": 126, "0.75 eV": 84, "1 eV": 57, "1.25 eV": 35, "1.5 eV": 27, "2 eV": 21, "3 eV": 9.9, "5 eV": 6.3}, "plasmonic_quality_−ε1/ε2_at_633_nm": 0.42, "colour_CIELAB": {"L*": 84, "a*": -2, "b*": 3, "C*": 4}, "sunlight_absorbed_by_an_opaque_piece_percent": 31, "daylight_through_a_10_nm_film_percent": 21, "width_of_hyperbolic_range_eV": 0.0, "absorption_of_a_small_sphere_in_water_um2_per_um3": {"400 to 700 nm": 17, "700 to 1350 nm": 3.7}, "mean_interband_ε2_from_800_to_2500_nm": 61}, "structure": {"cell": {"a": 9.037, "c": 13.166}, "sites": [["La", "6c", 0, 0, 0.339], ["Pd", "6c", 0, 0, 0.1091], ["Zn", "9d", 0.5, 0, 0.5], ["Zn", "18f", 0.282, 0, 0], ["Zn", "18h", 0.1658, 0.8342, 0.4891]], "relaxed_in": "r²SCAN", "starting_structure": "a calculated one from the Alexandria database"}, "ground_state": {"method": "r²SCAN", "program": "dft", "energy_above_hull_meV_per_atom": 7, "magnetic_order": "none"}, "notes_on_the_results": {"notes": ["The free electrons' plasma energy is 3.76 eV (3.4 across c and 4.4 along c). The plasmon is given for light polarised along c, where the crystal conducts best. With the transitions between bands, the lowest plasmon lies at 12.53 eV, where that polarisation's ε₁ rises through zero and ε₂, with the free electrons' part, is 0.92.", "For light polarised along c, the ε₂ of the transitions between bands is already over 1 at 0.3 eV, the lowest energy that is looked at, so no onset is given. A clear window, in which it stays under 1 just above the plasmon, is looked for only where the plasmon lies under 5 eV.", "At 633 nm, depending on the polarisation, it reflects 62% across c and 68% along c, a contrast of 6 points.", "The absorption of a small sphere of it in water has no strong, clear peak between 0.5 and 5 eV, but rises to 83 μm² per μm³ by 5 eV. The sphere's plasmon needs ε₁ near −3.5 and a small ε₂."]}, "run_times": {"this_property": ["r²SCAN single point with independent-particle optics (19 atoms, 200 k-points, 248 bands, k·p interpolation between the k-points): 5.4 min on 4 vCPUs (Intel Xeon)."]}}